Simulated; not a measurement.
{"formula": "C20H14ClNO3", "space_group": "P-1", "property": "orbital make-up of the electronic states", "method": {"name": "r²SCAN+rVV10, with Löwdin's projections of the states", "program": "our DFT code", "known_error": "In our tests on 61 crystals, our DFT code and VASP agreed within 0.05 eV on a centre and 1 point on a share nine times in ten, but another choice of orbitals often changes a share by 10 to 60% of itself, and typically moves a centre by 0.1 eV, or by 0.3 for an early metal's d and 0.7 for a metal's p."}, "notes": ["Our DFT code projects the states on free atoms' orbitals, made orthogonal by Löwdin's method, and our own script averages over energy, so counts and shares are approximate.", "A shell's centre is the mean energy of the middle 80% of its filled states, over all its element's atoms, and its marks are the means around their 10% and 90% points. Its count includes its share of the bonds, so a formally empty shell has one too.", "Energies are from the valence-band top, and states are counted down to −12 eV. A shell may have gaps between its marks, so its centre is a mean and needn't be a level. Weight in a distant band can pull a mark far out, and the centre too.", "The shares of the highest filled and the lowest empty state are means over any states that are degenerate with them. Those within 0.3 eV can differ, since a flatter band nearby can outweigh that state.", "The rest of the states lies in shells that aren't named, such as most elements' outer s, or in no orbital, as between the atoms.", "The remaining notes are on the crystal's structure and ground state.", "In a crystal of molecules, the gap in r²SCAN+rVV10 was typically 35 to 45% narrower than by G₀W₀ in our tests."], "caution": "Some of these results are doubtful; see the notes after them.", "structure": {"cell": {"a": 6.724, "b": 8.624, "c": 14.262, "alpha": 94.5, "beta": 100.71, "gamma": 107.56}, "sites": [["C", "2i", -0.0214, 0.0086, 0.2383], ["C", "2i", 0.0436, 0.1647, 0.1119], ["C", "2i", 0.0826, 0.8881, 0.8222], ["C", "2i", 0.1591, 0.9601, 0.2367], ["C", "2i", 0.1836, 0.2843, 0.9954], ["C", "2i", 0.2251, 0.7323, 0.4956], ["C", "2i", 0.1935, 0.6121, 0.4182], ["C", "2i", 0.2193, 0.3724, 0.919], ["C", "2i", 0.2281, 0.1187, 0.1083], ["C", "2i", 0.2852, 0.0168, 0.1721], ["C", "2i", 0.3186, 0.1968, 0.0335], ["C", "2i", 0.4312, 0.8226, 0.5456], ["C", "2i", 0.4007, 0.3767, 0.8826], ["C", "2i", 0.3682, 0.5805, 0.3914], ["C", "2i", 0.3363, 0.451, 0.3089], ["C", "2i", 0.4372, 0.4675, 0.802], ["C", "2i", 0.4253, 0.3291, 0.5575], ["C", "2i", 0.3936, 0.2076, 0.4814], ["C", "2i", 0.4986, 0.2012, 0.9959], ["C", "2i", 0.4613, 0.7082, 0.0778], ["H", "2i", 0.0891, 0.7561, 0.5169], ["H", "2i", 0.0694, 0.6599, 0.9571], ["H", "2i", 0.0324, 0.5417, 0.3788], ["H", "2i", 0.1329, 0.4952, 0.8272], ["H", "2i", 0.22, 0.8497, 0.8171], ["H", "2i", 0.1977, 0.8786, 0.2859], ["H", "2i", 0.1699, 0.3729, 0.2873], ["H", "2i", 0.2902, 0.3564, 0.5776], ["H", "2i", 0.2328, 0.1368, 0.4422], ["H", "2i", 0.4557, 0.9165, 0.6056], ["H", "2i", 0.3226, 0.7006, 0.1078], ["H", "2i", 0.4258, 0.9804, 0.1712], ["H", "2i", 0.397, 0.8665, 0.9765], ["H", "2i", 0.561, 0.6242, 0.6751], ["O", "2i", 0.0804, 0.4488, 0.8836], ["O", "2i", 0.311, 0.5334, 0.7618], ["O", "2i", 0.3818, 0.5279, 0.2243], ["N", "2i", 0.0178, 0.2628, 0.0422], ["Cl", "2i", 0.1748, 0.0643, 0.6791]], "relaxed_in": "r²SCAN+rVV10", "starting_structure": "a measured one from the Crystallography Open Database"}, "values": {"filled_shells": {"C 2p": {"electrons_per_atom": 2.7, "centre_eV": -5.15, "lower_mark_eV": -9.7, "upper_mark_eV": -1.2}, "H 1s": {"electrons_per_atom": 0.6, "centre_eV": -6.24, "lower_mark_eV": -10.1, "upper_mark_eV": -3.3}, "O 2p": {"electrons_per_atom": 4.5, "centre_eV": -4.92, "lower_mark_eV": -8.9, "upper_mark_eV": -1.9}, "N 2p": {"electrons_per_atom": 3.7, "centre_eV": -6.31, "lower_mark_eV": -10.7, "upper_mark_eV": -0.9}, "Cl 3p": {"electrons_per_atom": 5.1, "centre_eV": -3.62, "lower_mark_eV": -6.9, "upper_mark_eV": -2.0}}, "shares_within_0.3_eV_of_the_valence_band_top_percent": {"C 2p": 69, "N 2p": 20, "O 2p": 9, "Cl 3p": 1, "the rest": 2}, "shares_within_0.3_eV_of_the_conduction_band_bottom_percent": {"C 2p": 78, "O 2p": 14, "N 2p": 2, "Cl 3p": 1, "H 1s": 1, "the rest": 4}, "shares_of_the_highest_filled_state_percent": {"C 2p": 66, "N 2p": 20, "O 2p": 11, "the rest": 1}, "shares_of_the_lowest_empty_state_percent": {"C 2p": 74, "O 2p": 19, "N 2p": 2, "the rest": 4}}, "ground_state": {"method": "r²SCAN+rVV10", "program": "our DFT code", "energy_above_hull_meV_per_atom": 223, "magnetic_order": "none"}, "notes_on_the_results": {"notes": ["What a shell has below the lowest energy that is counted, as in the 2s bands of N, O and F, is left out, so its count can be short. That limit may run through a band here, so the marks and centres of H 1s and N 2p may depend on it.", "The remaining notes are on the crystal's structure and ground state.", "The crystal's relaxation moved far from the starting structure.", "Its volume ends 7% smaller than in the measured structure from which it began. The calculation leaves out thermal and zero-point expansion."]}, "run_times": {"this_property": ["Our DFT code, r²SCAN+rVV10 single point with density of states (78 atoms, 36 k-points, 252-point k-mesh for the density of states): 7.2 min on 16 vCPUs (Intel Xeon)."]}}